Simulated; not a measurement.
{"subject": "A step of wet etching: the Ge–Si bond of Ge(OH)₂F–SiH₃, attacked in water by peracetic acid, as an oxidant, with 3 further water molecules", "context": "The cluster is a free molecule that stands for one site of SiGe, with no lattice to hold it. The etchant is met in mixtures of HF, H₂O₂ and acetic acid. Clusters and etchants are crossed systematically, so this needn't be a workable etch, and one step's rate isn't a film's etch rate.", "cluster_smiles": "[OH][Ge:1]([OH])([F])[SiH3:2]", "etchant_smiles": "[OH:3][O:4]C(C)=O", "numbered_atoms": "1 is the centre, 2 leaves it, and 3 or an atom like it attacks, and parts from 4. Protons on N, O, S and halogens are free to move, so the names are of the starting forms.", "total_charge": 0, "method": {"search": "A learned potential (OrbMol-v2), with a correction for the solvent that we fitted to DFT, searched at random for the complexes, intermediates and saddles, with protons passing directly or by way of the other molecules. It kept only paths on which the named etchant breaks the named bond, though a water may bind the centre too, and which leave the cluster's other bonds whole. So an attack by another of the molecules, on another bond or on a capping group may be faster. Most of that search ran on a quicker network that we taught to copy the potential, which then refined the lowest. A further search sought only a 1,2-shift, in which the oxidant's O binds one end of the bond, and the other end moves on to it as the oxidant splits. All structures are closed shells, so no path by way of radicals, or of the solid's own electrons and holes, was searched.", "structures_and_vibrations": "B3LYP-D4 in PySCF, in a C-PCM continuum of water with SMD's radii (but at least 2 Å for metals), then converged the lowest candidates, followed each saddle downhill to both its ends by relaxations in short steps, and gave the vibrations, by differences of its forces. Its basis is def2-SVP on H to F, and def2-TZVP on heavier atoms without the main groups' f functions, with diffuse functions on N, chalcogens and halogens. Every structure, vibration and energy here is from DFT or beyond. ", "energies": "Final energies are single points by PySCF, in the def2-TZVPD basis with density fitting, in SMD's continuum of water at 25 °C, with SMD18's radii for Br and I and at least 2 Å for each metal. Elements past Kr have def2's scalar-relativistic core potentials, and there is no other relativity, no spin–orbit coupling and no counterpoise correction. The second continuum is C-PCM, with 1.2 times the van der Waals radii (1.32 Å for H, and at least 2.4 Å for metals) and no surface tensions. The values in a vacuum are on the same structures. There most ions with two or more negative charges don't bind their last electrons, which only the basis holds in. CCSD(T) is a composite estimate of its basis limit in a vacuum, with ωB97M-V's solvation energy added: Hartree–Fock in quadruple zeta, MP2's correlation extrapolated from triple and quadruple zeta (both by PySCF), and Psi4's DLPNO-CCSD(T) less its local MP2 in triple zeta, with its normal cut-offs, but for a tight one on pairs and looser ones on triples. The bases are jun-cc-pV(n+d)Z for H, B to F and Al to Cl, cc-pwCVnZ for the d block, and aug-cc-pwCVnZ less its highest diffuse shell for the heavier p block, with core potentials from Cu on. The d block's outer cores and the heavier p block's d shells are correlated, and other cores are frozen. On 14 small reactions of ours, the local approximation was 0.014 eV (0.6% of their mean size) from canonical CCSD(T) on average, and at most 0.04 eV (3%), and bound every complex a little too weakly.", "charges_and_bond_orders": "Charges, Wiberg's bond orders (both in intrinsic atomic orbitals) and frontier levels are ωB97M-V's in SMD. Atoms are numbered by their lines in that point's own structure, and angles are in degrees.", "free_energies": "A free energy adds to each method's energy the zero-point and thermal terms of a rigid rotor and harmonic oscillator, with Grimme's free-rotor entropy for soft modes, at 1 mol/L. Each state is the lowest arrangement that was found for it, with no symmetry number or entropy of conformers, so values are for one bond. Changes of conformer and of hydrogen bonds, the moves of protons away from an intermediate's centre or within the reactants' and products' complexes, and a metal's uptake of water are all taken to be fast.", "barriers_and_rates": "The barrier is the largest rise in free energy along the path, from the separate reactants, their complex, or any intermediate that is reached before that rise's top. B3LYP-D4, with estimated thermal terms, judges which minima off the path are so reached. But where such a minimum seemed deep enough to raise the barrier, and its way in lay within about 30 kJ/mol of that top, ωB97M-V at 25 °C settles it for all methods. Every method's barrier is along the path that is lowest by ωB97M-V, which needn't be its own lowest. Rates are Eyring's, with no tunnelling or recrossing. The continuum is that of pure water at 25 °C at every temperature, which is a rough stand-in for a hot or concentrated bath, and its own entropy is counted in the energy. Bringing molecules together costs a gas's entropy here, so a barrier from the separate reactants probably grows too fast with temperature, by roughly 15 kJ/mol in 100 K, and these rates give no reliable activation energy."}, "known_errors": "These calculations missed their check against measurements, in every method. On 31 measured rates of molecules in water, ωB97M-V's barriers are 13 kJ/mol (17%) off on average, which is over a hundredfold in rate. It orders 49 of 53 clearly different pairs of molecules' rates rightly, but its differences are about as far off as the measured ones are large. Against 19 etch rates of Si, Ge and their compounds, each taken as one site's barrier, it's 27 kJ/mol (30%) off, and orders only 16 of 21 clear pairs rightly, so it doesn't predict selectivities. Its 22 activation energies are 30 kJ/mol (51%) too low on average. No molecule tested an oxidation, fluoride's attack on Si, or any bond of Si or Ge but Si–O, and nothing tested HfO₂, ZrO₂, a low-k film or any III–V compound but AlN. For bonds of Ge, ωB97M-V rightly makes SiGe slower than Si in TMAH, but with a barrier 40 kJ/mol (46%) too high. That of Ge in H₂O₂ is 57 (83%) too high, which wrongly makes it slower than Si there, though it really etches far faster. In our oxidations by peroxides, ωB97M-V is on average 14 kJ/mol (about 12% of the barrier) above CCSD(T) at 100 highest saddles whose O–O is over 1.7 Å, by up to 49, but on average level with it at 292 shorter ones. So a barrier with a long O–O is probably too high, and its choice between two mechanisms with unlike O–O lengths is unreliable. The products' complex is the lowest oxidised form that was found, which may lie further steps beyond the last saddle. In our own tests, three new searches in place of the one, with an earlier and less thorough way of following them up, moved 102 barriers by 4 kJ/mol (6%) on average, 13 of them by over 10, and by at most 26. Converging and vibrating the structures again in a triple-zeta basis on every atom moved 21 smaller cases' barriers by 1.2 kJ/mol (1.4%) on average, and by at most 4. The forces leave out the grid's response. Adding it, on a finer grid, moved 34 structures' free energies by 0.3 kJ/mol on average (0.4% of a typical barrier), and by at most 3.", "separate_reactants": {"about": "The zero of every level is the cluster alone at 1 mol/L, and the etchant together with its waters at 1 mol/L, each in the continuum.", "cluster": {"centre": "Ge2", "centre's_charge": 1.39, "centre's_neighbours": [{"atoms": "Ge2–Si5", "group": "SiH₃, which leaves", "length_ang": 2.399, "bond_order": 0.9, "charge": 0.44}, {"atoms": "Ge2–O1", "group": "OH", "length_ang": 1.786, "bond_order": 0.79, "charge": -0.87, "hydrogen_bonds_accepted": 0, "angle_from_the_leaving_atom": 120}, {"atoms": "Ge2–O3", "group": "OH", "length_ang": 1.786, "bond_order": 0.79, "charge": -0.87, "hydrogen_bonds_accepted": 0, "angle_from_the_leaving_atom": 120}, {"atoms": "Ge2–F4", "group": "F", "length_ang": 1.798, "bond_order": 0.58, "charge": -0.6, "hydrogen_bonds_accepted": 0, "angle_from_the_leaving_atom": 108}], "highest_filled_eV": -10.649, "lowest_empty_eV": 0.698}, "etchant_with_its_waters": {"molecules": "C₂H₄O₃ + 3 H₂O", "highest_filled_eV": -11.032}}, "mechanism": "oxidation in several steps", "lowest_path_found": [{"point": "the reactants' complex", "molecules": "GeSiH₅O₂F + C₂H₄O₃ + 3 H₂O", "free_energy_at_25_C_kJ_per_mol": {"ωB97M-V": 17.4, "PBE0-D3(BJ)": 17.8, "r²SCAN-D4": 14.1, "LC-ωPBE-D3(BJ)": 20.3, "ωB97M-V in C-PCM": 12.3}, "energy_without_thermal_terms_by_ωB97M-V_kJ_per_mol": -44.2, "centre": "Ge2", "centre's_charge": 1.36, "centre's_neighbours": [{"atoms": "Ge2–Si5", "group": "SiH₃, which leaves", "length_ang": 2.391, "bond_order": 0.92, "charge": 0.45}, {"atoms": "Ge2–O1", "group": "OH", "length_ang": 1.78, "bond_order": 0.81, "charge": -0.89, "hydrogen_bonds_accepted": 0, "angle_from_the_leaving_atom": 115}, {"atoms": "Ge2–O3", "group": "OH", "length_ang": 1.794, "bond_order": 0.76, "charge": -0.85, "hydrogen_bonds_accepted": 1, "angle_from_the_leaving_atom": 118}, {"atoms": "Ge2–F4", "group": "F", "length_ang": 1.801, "bond_order": 0.58, "charge": -0.61, "hydrogen_bonds_accepted": 0, "angle_from_the_leaving_atom": 110}]}, {"point": "saddle 1", "what": "Between the two ends of its descents, Ge2–O6 forms and H26 moves from O6 to O12.", "unstable_mode_per_cm": "175i", "that_mode_mostly_changes": ["O6–H26", "O12–H26"], "free_energy_at_25_C_kJ_per_mol": {"ωB97M-V": 36.4, "PBE0-D3(BJ)": 34.0, "r²SCAN-D4": 23.3, "LC-ωPBE-D3(BJ)": 38.4, "ωB97M-V in C-PCM": 41.3}, "energy_without_thermal_terms_by_ωB97M-V_kJ_per_mol": -21.0, "note": "By ωB97M-V, with the thermal terms, it lies under a neighbouring minimum, and so is no barrier from that side.", "centre": "Ge2", "centre's_charge": 1.35, "centre's_neighbours": [{"atoms": "Ge2–Si5", "group": "SiH₃, which leaves", "length_ang": 2.393, "bond_order": 0.91, "charge": 0.43}, {"atoms": "Ge2–O1", "group": "OH", "length_ang": 1.8, "bond_order": 0.75, "charge": -0.88, "hydrogen_bonds_accepted": 0, "angle_from_the_leaving_atom": 122}, {"atoms": "Ge2–O3", "group": "OH", "length_ang": 1.805, "bond_order": 0.74, "charge": -0.85, "hydrogen_bonds_accepted": 1, "angle_from_the_leaving_atom": 122}, {"atoms": "Ge2–F4", "group": "F", "length_ang": 1.817, "bond_order": 0.55, "charge": -0.62, "hydrogen_bonds_accepted": 0, "angle_from_the_leaving_atom": 105}, {"atoms": "Ge2–O6", "group": "O(O)", "length_ang": 2.457, "bond_order": 0.18, "charge": -0.49, "hydrogen_bonds_accepted": 1, "angle_from_the_leaving_atom": 85}], "other_changing_bonds": [{"atoms": "O6–H26", "length_ang": 1.312, "bond_order": 0.34}, {"atoms": "O12–H26", "length_ang": 1.131, "bond_order": 0.5}]}, {"point": "intermediate 1", "what": "an adduct", "molecules": "GeSiC₂H₈O₅F⁻ + H₃O⁺ + 2 H₂O", "free_energy_at_25_C_kJ_per_mol": {"ωB97M-V": 40.5, "PBE0-D3(BJ)": 37.8, "r²SCAN-D4": 26.0, "LC-ωPBE-D3(BJ)": 43.0, "ωB97M-V in C-PCM": 44.4}, "energy_without_thermal_terms_by_ωB97M-V_kJ_per_mol": -30.1, "centre": "Ge2", "centre's_charge": 1.33, "centre's_neighbours": [{"atoms": "Ge2–Si5", "group": "SiH₃, which leaves", "length_ang": 2.401, "bond_order": 0.9, "charge": 0.42}, {"atoms": "Ge2–O1", "group": "OH", "length_ang": 1.841, "bond_order": 0.67, "charge": -0.82, "hydrogen_bonds_accepted": 1, "angle_from_the_leaving_atom": 124}, {"atoms": "Ge2–O3", "group": "OH", "length_ang": 1.821, "bond_order": 0.71, "charge": -0.84, "hydrogen_bonds_accepted": 1, "angle_from_the_leaving_atom": 124}, {"atoms": "Ge2–F4", "group": "F", "length_ang": 1.878, "bond_order": 0.47, "charge": -0.66, "hydrogen_bonds_accepted": 0, "angle_from_the_leaving_atom": 96}, {"atoms": "Ge2–O6", "group": "O(O)", "length_ang": 2.064, "bond_order": 0.4, "charge": -0.51, "hydrogen_bonds_accepted": 1, "angle_from_the_leaving_atom": 93}]}, {"point": "saddle 2", "what": "Between the two ends of its descents, Si5–O6 forms and Ge2–O6 breaks.", "unstable_mode_per_cm": "56i", "that_mode_mostly_changes": ["Si5–O6"], "free_energy_at_25_C_kJ_per_mol": {"ωB97M-V": 66.8, "PBE0-D3(BJ)": 60.1, "r²SCAN-D4": 53.4, "LC-ωPBE-D3(BJ)": 70.6, "ωB97M-V in C-PCM": 67.7}, "energy_without_thermal_terms_by_ωB97M-V_kJ_per_mol": -2.1, "centre": "Ge2", "centre's_charge": 1.34, "centre's_neighbours": [{"atoms": "Ge2–Si5", "group": "SiH₃(O), which leaves", "length_ang": 2.405, "bond_order": 0.86, "charge": 0.52}, {"atoms": "Ge2–O1", "group": "OH", "length_ang": 1.825, "bond_order": 0.7, "charge": -0.82, "hydrogen_bonds_accepted": 1, "angle_from_the_leaving_atom": 119}, {"atoms": "Ge2–O3", "group": "OH", "length_ang": 1.791, "bond_order": 0.78, "charge": -0.85, "hydrogen_bonds_accepted": 1, "angle_from_the_leaving_atom": 120}, {"atoms": "Ge2–F4", "group": "F", "length_ang": 1.803, "bond_order": 0.58, "charge": -0.6, "hydrogen_bonds_accepted": 0, "angle_from_the_leaving_atom": 113}, {"atoms": "Ge2–O6", "group": "O(O)(Si)", "length_ang": 2.792, "bond_order": 0.07, "charge": -0.55, "hydrogen_bonds_accepted": 1, "angle_from_the_leaving_atom": 50}], "other_changing_bonds": [{"atoms": "Si5–O6", "length_ang": 2.232, "bond_order": 0.19}]}, {"point": "intermediate 2", "what": "an intermediate with the bond whole", "molecules": "GeSiC₂H₈O₅F⁻ + H₃O⁺ + 2 H₂O", "free_energy_at_25_C_kJ_per_mol": {"ωB97M-V": 59.0, "PBE0-D3(BJ)": 54.8, "r²SCAN-D4": 43.9, "LC-ωPBE-D3(BJ)": 69.6, "ωB97M-V in C-PCM": 61.8}, "energy_without_thermal_terms_by_ωB97M-V_kJ_per_mol": -8.0, "centre": "Ge2", "centre's_charge": 1.27, "centre's_neighbours": [{"atoms": "Ge2–Si5", "group": "SiH₃(O), which leaves", "length_ang": 2.492, "bond_order": 0.74, "charge": 0.62}, {"atoms": "Ge2–O1", "group": "OH", "length_ang": 1.848, "bond_order": 0.66, "charge": -0.83, "hydrogen_bonds_accepted": 1, "angle_from_the_leaving_atom": 117}, {"atoms": "Ge2–O3", "group": "OH", "length_ang": 1.797, "bond_order": 0.79, "charge": -0.89, "hydrogen_bonds_accepted": 0, "angle_from_the_leaving_atom": 127}, {"atoms": "Ge2–F4", "group": "F", "length_ang": 1.805, "bond_order": 0.59, "charge": -0.61, "hydrogen_bonds_accepted": 0, "angle_from_the_leaving_atom": 112}]}, {"point": "saddle 3", "what": "Between the two ends of its descents, Ge2–O6 forms, Ge2–Si5 breaks, O6–O7 breaks and H26 moves from O12 to O10.", "unstable_mode_per_cm": "158i", "that_mode_mostly_changes": ["Si5–O6", "Ge2–Si5"], "free_energy_at_25_C_kJ_per_mol": {"ωB97M-V": 62.3, "PBE0-D3(BJ)": 57.9, "r²SCAN-D4": 43.8, "LC-ωPBE-D3(BJ)": 77.0, "ωB97M-V in C-PCM": 65.3}, "energy_without_thermal_terms_by_ωB97M-V_kJ_per_mol": -4.0, "centre": "Ge2", "centre's_charge": 1.23, "centre's_neighbours": [{"atoms": "Ge2–Si5", "group": "SiH₃(O), which leaves", "length_ang": 2.555, "bond_order": 0.66, "charge": 0.67}, {"atoms": "Ge2–O1", "group": "OH", "length_ang": 1.86, "bond_order": 0.65, "charge": -0.83, "hydrogen_bonds_accepted": 1, "angle_from_the_leaving_atom": 120}, {"atoms": "Ge2–O3", "group": "OH", "length_ang": 1.805, "bond_order": 0.78, "charge": -0.9, "hydrogen_bonds_accepted": 0, "angle_from_the_leaving_atom": 126}, {"atoms": "Ge2–F4", "group": "F", "length_ang": 1.813, "bond_order": 0.58, "charge": -0.61, "hydrogen_bonds_accepted": 0, "angle_from_the_leaving_atom": 111}, {"atoms": "Ge2–O6", "group": "O(O)(Si)", "length_ang": 2.663, "bond_order": 0.11, "charge": -0.53, "hydrogen_bonds_accepted": 1, "angle_from_the_leaving_atom": 42}], "other_changing_bonds": [{"atoms": "Si5–O6", "length_ang": 1.857, "bond_order": 0.42}, {"atoms": "O6–O7", "length_ang": 1.472, "bond_order": 0.9}]}, {"point": "the products' complex", "molecules": "GeSiH₅O₃F + C₂H₄O₂ + 3 H₂O", "free_energy_at_25_C_kJ_per_mol": {"ωB97M-V": -422.5, "PBE0-D3(BJ)": -409.2, "r²SCAN-D4": -416.2, "LC-ωPBE-D3(BJ)": -420.7, "ωB97M-V in C-PCM": -418.5}, "energy_without_thermal_terms_by_ωB97M-V_kJ_per_mol": -489.5, "centre": "Ge2", "centre's_charge": 1.84, "centre's_neighbours": [{"atoms": "Ge2–Si5", "group": "SiH₃(O), which leaves", "length_ang": 3.157, "bond_order": 0, "charge": 1.02}, {"atoms": "Ge2–O1", "group": "OH", "length_ang": 1.751, "bond_order": 0.83, "charge": -0.88, "hydrogen_bonds_accepted": 0}, {"atoms": "Ge2–O3", "group": "OH", "length_ang": 1.747, "bond_order": 0.84, "charge": -0.88, "hydrogen_bonds_accepted": 0}, {"atoms": "Ge2–F4", "group": "F", "length_ang": 1.758, "bond_order": 0.63, "charge": -0.57, "hydrogen_bonds_accepted": 0}, {"atoms": "Ge2–O6", "group": "O(Si)", "length_ang": 1.772, "bond_order": 0.72, "charge": -0.97, "hydrogen_bonds_accepted": 1}]}], "barrier": {"at_25_C_kJ_per_mol": {"ωB97M-V": 66.8, "PBE0-D3(BJ)": 60.1, "r²SCAN-D4": 53.4, "LC-ωPBE-D3(BJ)": 77.0, "ωB97M-V in C-PCM": 67.7}, "range_over_the_methods_kJ_per_mol": 23.6, "that_range_as_percent_of_ωB97M-V's_barrier": 35, "by_ωB97M-V_it_runs": "from the separate reactants to saddle 2", "its_parts_by_ωB97M-V_kJ_per_mol": {"energy_in_a_vacuum": -28.5, "the_continuum": 26.5, "zero_point_energy": 9.1, "thermal_enthalpy": -5.5, "minus_T_times_entropy": 65.2}, "the_same_rise_by_the_structures'_B3LYP-D4_kJ_per_mol": 52.9}, "rates": [{"celsius": 25, "barrier_by_ωB97M-V_kJ_per_mol": 66.8, "log10_of_the_rate_per_second_with_1_mol_per_L_of_etchant": {"ωB97M-V": 1.1, "PBE0-D3(BJ)": 2.3, "r²SCAN-D4": 3.4, "LC-ωPBE-D3(BJ)": -0.7, "ωB97M-V in C-PCM": 0.9}, "log10_of_the_dilute_rate_constant_from_the_separate_reactants_by_ωB97M-V_L_per_mol_s": 1.1}, {"celsius": 80, "barrier_by_ωB97M-V_kJ_per_mol": 79.0, "log10_of_the_rate_per_second_with_1_mol_per_L_of_etchant": {"ωB97M-V": 1.2, "PBE0-D3(BJ)": 2.2, "r²SCAN-D4": 3.2, "LC-ωPBE-D3(BJ)": -0.3, "ωB97M-V in C-PCM": 1.0}}], "ways_into_side_wells": [{"from": "the reactants' complex", "to": "an intermediate with the bond broken and nothing in its place", "point": "saddle 4", "what": "Between the two ends of its descents, Si5–O6 forms and Ge2–Si5 breaks.", "unstable_mode_per_cm": "178i", "that_mode_mostly_changes": ["Ge2–Si5", "Si5–O6"], "free_energy_at_25_C_kJ_per_mol": {"ωB97M-V": 71.8, "PBE0-D3(BJ)": 68.0, "r²SCAN-D4": 55.1, "LC-ωPBE-D3(BJ)": 86.1, "ωB97M-V in C-PCM": 76.5}, "energy_without_thermal_terms_by_ωB97M-V_kJ_per_mol": 6.7, "centre": "Ge2", "centre's_charge": 1.21, "centre's_neighbours": [{"atoms": "Ge2–Si5", "group": "SiH₃(O), which leaves", "length_ang": 2.557, "bond_order": 0.67, "charge": 0.67}, {"atoms": "Ge2–O1", "group": "OH", "length_ang": 1.816, "bond_order": 0.75, "charge": -0.89, "hydrogen_bonds_accepted": 0, "angle_from_the_leaving_atom": 122}, {"atoms": "Ge2–O3", "group": "OH", "length_ang": 1.823, "bond_order": 0.73, "charge": -0.85, "hydrogen_bonds_accepted": 1, "angle_from_the_leaving_atom": 117}, {"atoms": "Ge2–F4", "group": "F", "length_ang": 1.864, "bond_order": 0.51, "charge": -0.58, "hydrogen_bonds_accepted": 1, "angle_from_the_leaving_atom": 119}], "other_changing_bonds": [{"atoms": "Si5–O6", "length_ang": 1.869, "bond_order": 0.41}]}, {"from": "intermediate 2", "to": "an intermediate with the bond broken and nothing in its place", "point": "saddle 5", "what": "Between the two ends of its descents, Ge2–Si5 breaks.", "unstable_mode_per_cm": "178i", "that_mode_mostly_changes": ["Si5–O6", "Ge2–Si5"], "free_energy_at_25_C_kJ_per_mol": {"ωB97M-V": 71.4, "PBE0-D3(BJ)": 67.6, "r²SCAN-D4": 54.8, "LC-ωPBE-D3(BJ)": 85.7, "ωB97M-V in C-PCM": 76.1}, "energy_without_thermal_terms_by_ωB97M-V_kJ_per_mol": 6.7, "centre": "Ge2", "centre's_charge": 1.21, "centre's_neighbours": [{"atoms": "Ge2–Si5", "group": "SiH₃(O), which leaves", "length_ang": 2.557, "bond_order": 0.67, "charge": 0.67}, {"atoms": "Ge2–O1", "group": "OH", "length_ang": 1.816, "bond_order": 0.75, "charge": -0.89, "hydrogen_bonds_accepted": 0, "angle_from_the_leaving_atom": 122}, {"atoms": "Ge2–O3", "group": "OH", "length_ang": 1.823, "bond_order": 0.73, "charge": -0.85, "hydrogen_bonds_accepted": 1, "angle_from_the_leaving_atom": 117}, {"atoms": "Ge2–F4", "group": "F", "length_ang": 1.864, "bond_order": 0.51, "charge": -0.58, "hydrogen_bonds_accepted": 1, "angle_from_the_leaving_atom": 119}], "other_changing_bonds": [{"atoms": "Si5–O6", "length_ang": 1.869, "bond_order": 0.41}]}], "net_reaction": {"about": "That bond's reaction with the neutral reagent, between separate molecules in the continuum with no explicit water, each at 1 mol/L but for water, which is pure. The path's own products may differ from these, as by taking up water. Against eight measured equilibria, ωB97M-V's net reactions are 28 kJ/mol (109%) too favourable for the four in which HF replaces a borate's OH, and 6 (47%) off on average for the rest.", "smiles": "CC(=O)OO + [OH][Ge]([OH])([F])[SiH3] >> CC(=O)O + [OH][Ge]([OH])([F])[O][SiH3]", "free_energy_at_25_C_kJ_per_mol": {"ωB97M-V": -434.4, "PBE0-D3(BJ)": -413.2, "r²SCAN-D4": -417.4, "LC-ωPBE-D3(BJ)": -432.6, "CCSD(T)": -442.3, "ωB97M-V in C-PCM": -434.8}, "energy_without_thermal_terms_by_ωB97M-V_kJ_per_mol": -438.1}, "other_saddles_or_held_points": {"about": "These are the structures' own B3LYP-D4 energies, with no thermal terms, above the reactants' complex. None is on the paths above.", "list": [{"between": ["an intermediate with the bond broken and nothing in its place", "an intermediate with the bond broken and nothing in its place"], "is_a_saddle": true, "energy_kJ_per_mol": -15.3, "changing_bonds_ang": ["O–H 1.11", "Si–O 2.30", "O–H 1.33"]}, {"between": ["the products' complex", "an intermediate with the bond broken and nothing in its place"], "is_a_saddle": true, "energy_kJ_per_mol": -10.3, "changing_bonds_ang": ["Ge–O 2.53", "O–O 1.64"]}, {"between": ["an intermediate with the bond broken and nothing in its place", "an intermediate with the bond broken and nothing in its place"], "is_a_saddle": true, "energy_kJ_per_mol": 3.1, "changing_bonds_ang": ["O–H 1.07", "Si–O 1.84", "Si–O 1.80", "O–H 1.41"]}, {"between": ["the products' complex", "intermediate 1"], "is_a_saddle": true, "energy_kJ_per_mol": 51.1, "changing_bonds_ang": ["Ge–Si 2.49", "Ge–O 3.37", "Si–O 2.23", "O–O 1.63"]}, {"between": ["the products' complex", "intermediate 1"], "is_a_saddle": true, "energy_kJ_per_mol": 53.7, "changing_bonds_ang": ["Ge–Si 2.38", "Ge–O 2.81", "Si–O 2.79", "O–O 1.43"]}, {"between": ["the reactants' complex", "the products' complex"], "is_a_saddle": true, "energy_kJ_per_mol": 54.6, "changing_bonds_ang": ["Ge–Si 2.56", "Ge–O 2.62", "Si–O 1.86", "O–O 1.47", "O–H 1.63"]}, {"between": ["the reactants' complex", "an intermediate with the bond broken and nothing in its place"], "is_a_saddle": true, "energy_kJ_per_mol": 64.0, "changing_bonds_ang": ["Ge–Si 2.46", "O–H 1.33", "Si–O 1.96", "O–H 1.60", "O–H 1.12"]}]}, "starts_in_the_search": 13463, "series": ["Ge–SiH₃, with OH or F on the centre, in which what changes is the number of F groups on the centre", "Ge(OH)₂F–SiH₃ with each etchant"], "structures_ang": {"the separate cluster": ["O 2.131 -0.605 -0.265", "Ge 0.575 0.256 -0.428", "O 1.147 1.914 -0.097", "F 0.268 0.257 -2.200", "Si -1.381 -0.589 0.675", "H 2.027 -1.571 -0.254", "H 0.423 2.560 -0.043", "H -1.614 -1.950 0.143", "H -1.088 -0.604 2.125", "H -2.489 0.333 0.343"], "the reactants' complex": ["O -0.834 -1.622 -1.913", "Ge 0.105 -2.116 -0.483", "O -0.544 -1.349 1.004", "F -0.511 -3.781 -0.181", "Si 2.475 -2.156 -0.795", "O 0.929 0.608 -0.915", "O 1.757 1.580 -0.275", "C 1.617 1.615 1.068", "C 2.575 2.593 1.674", "O 0.822 0.930 1.680", "O -3.062 -0.148 -1.279", "O -1.277 1.899 -1.343", "O -3.242 -1.052 1.251", "H -1.674 -1.145 -1.697", "H -0.082 -0.496 1.189", "H 2.945 -3.545 -0.586", "H 2.756 -1.702 -2.174", "H 3.059 -1.245 0.213", "H -2.259 -1.170 1.256", "H 3.339 2.018 2.222", "H 3.064 3.217 0.916", "H 2.031 3.218 2.396", "H -1.999 1.221 -1.312", "H -3.282 -0.438 -0.354", "H -1.463 2.508 -0.612", "H 0.064 1.125 -1.089", "H -3.422 -0.380 1.926", "H -3.885 -0.185 -1.788"], "saddle 1": ["O -0.451 -2.603 -1.842", "Ge 0.127 -2.404 -0.150", "O -1.113 -1.554 0.850", "F -0.401 -4.070 0.344", "Si 2.454 -2.322 0.405", "O 0.510 -0.158 -1.072", "O 1.440 0.765 -0.497", "C 1.094 1.248 0.704", "C 2.118 2.207 1.224", "O 0.065 0.937 1.285", "O -3.228 -0.862 -0.758", "O -1.577 0.973 -1.644", "O -1.901 2.873 0.163", "H -0.142 -1.877 -2.407", "H -0.804 -0.632 1.005", "H 2.842 -3.643 0.949", "H 3.204 -2.015 -0.833", "H 2.642 -1.263 1.422", "H -1.338 2.489 0.859", "H 2.479 1.831 2.194", "H 2.959 2.330 0.532", "H 1.626 3.176 1.397", "H -3.961 -0.499 -0.237", "H -2.576 -1.204 -0.097", "H -1.698 1.754 -1.022", "H -0.590 0.489 -1.374", "H -1.498 3.733 -0.038", "H -2.282 0.302 -1.365"], "intermediate 1": ["O -1.239 -1.451 -1.574", "Ge -0.159 -1.522 -0.085", "O -0.866 -0.591 1.311", "F -1.088 -3.049 0.490", "Si 2.023 -2.522 -0.042", "O 0.551 0.245 -0.881", "O 1.865 0.544 -0.396", "C 1.889 1.322 0.705", "C 3.293 1.706 1.056", "O 0.884 1.659 1.305", "O -2.883 0.528 -1.477", "O -1.062 2.319 -1.435", "O -3.441 0.175 0.993", "H -1.768 -2.265 -1.614", "H -0.433 0.286 1.356", "H 1.859 -3.990 0.065", "H 2.743 -2.179 -1.291", "H 2.761 -2.014 1.139", "H -3.218 0.423 -0.508", "H 3.452 2.745 0.722", "H 3.411 1.672 2.147", "H 4.028 1.057 0.563", "H -2.258 -0.278 -1.597", "H -4.061 -0.551 1.165", "H -0.367 1.655 -1.177", "H -1.136 2.921 -0.678", "H -2.538 -0.181 1.211", "H -2.241 1.335 -1.472"], "saddle 2": ["O -0.962 -2.404 -1.272", "Ge 0.152 -2.118 0.144", "O -0.898 -1.160 1.233", "F 0.030 -3.732 0.939", "Si 2.420 -1.426 -0.257", "O 1.162 0.401 -0.508", "O 1.729 1.540 0.151", "C 1.176 1.837 1.326", "C 1.812 3.047 1.945", "O 0.257 1.208 1.834", "O -2.516 -0.421 -1.852", "O -0.807 1.433 -1.917", "O -3.389 -0.335 0.555", "H -0.525 -2.855 -2.014", "H -0.471 -0.281 1.405", "H 3.066 -2.772 -0.032", "H 2.746 -1.169 -1.676", "H 3.030 -0.603 0.810", "H -2.538 -0.708 0.904", "H 1.040 3.825 2.056", "H 2.168 2.777 2.950", "H 2.643 3.431 1.341", "H -1.924 -1.239 -1.729", "H -2.981 -0.334 -0.940", "H -0.483 1.635 -2.808", "H -0.024 1.043 -1.417", "H -4.069 -0.997 0.753", "H -1.845 0.377 -1.924"], "intermediate 2": ["O -2.200 0.565 -1.916", "Ge -2.603 0.343 -0.126", "O -2.837 -1.439 -0.097", "F -4.338 0.836 -0.171", "Si -1.302 1.699 1.510", "O -0.055 0.425 0.817", "O 1.276 0.691 1.332", "C 2.178 0.932 0.379", "C 3.523 1.242 0.963", "O 1.938 0.900 -0.819", "O -0.355 -2.301 0.903", "O 0.182 -0.286 -2.358", "O 0.220 -2.734 -1.694", "H -2.223 1.499 -2.184", "H -2.070 -1.885 0.326", "H -0.392 2.802 1.093", "H -2.557 2.536 1.731", "H -1.135 1.191 2.898", "H 1.092 -3.133 -1.839", "H 3.821 2.245 0.621", "H 4.249 0.517 0.565", "H 3.516 1.207 2.059", "H -0.091 -2.757 1.716", "H -0.137 -1.345 1.026", "H -0.776 0.057 -2.215", "H 0.777 0.192 -1.701", "H 0.093 -2.707 -0.710", "H 0.205 -1.296 -2.109"], "saddle 3": ["O -2.164 0.562 -1.973", "Ge -2.572 0.361 -0.170", "O -2.840 -1.425 -0.161", "F -4.308 0.877 -0.253", "Si -1.293 1.708 1.585", "O -0.103 0.507 0.818", "O 1.255 0.722 1.343", "C 2.164 0.921 0.388", "C 3.519 1.185 0.972", "O 1.925 0.897 -0.810", "O -0.366 -2.276 0.918", "O 0.200 -0.302 -2.383", "O 0.224 -2.741 -1.675", "H -2.178 1.494 -2.248", "H -2.094 -1.877 0.287", "H -0.776 2.934 0.922", "H -2.655 2.178 2.057", "H -0.692 1.481 2.933", "H 1.096 -3.147 -1.807", "H 3.820 2.204 0.682", "H 4.234 0.478 0.526", "H 3.524 1.094 2.065", "H -0.094 -2.735 1.727", "H -0.159 -1.324 1.050", "H -0.763 0.048 -2.252", "H 0.786 0.181 -1.725", "H 0.091 -2.696 -0.694", "H 0.218 -1.307 -2.120"], "the products' complex": ["O -0.103 3.004 -0.730", "Ge 1.166 2.382 0.306", "O 0.908 2.335 2.033", "F 2.455 3.561 0.113", "Si 1.921 0.161 -1.807", "O 1.813 0.843 -0.288", "O 0.110 -2.487 0.158", "C -0.979 -1.829 -0.165", "C -1.761 -2.431 -1.292", "O -1.312 -0.780 0.397", "O 1.728 -1.194 1.740", "O -0.461 0.185 2.799", "O -2.260 1.450 -0.885", "H -0.911 2.411 -0.781", "H 0.689 -1.987 0.836", "H 2.547 1.121 -2.746", "H 0.571 -0.205 -2.293", "H 2.760 -1.048 -1.660", "H 1.934 -0.449 1.139", "H -1.259 -2.154 -2.234", "H -1.761 -3.527 -1.222", "H -2.784 -2.037 -1.303", "H 0.358 1.555 2.334", "H 1.142 -0.792 2.412", "H -0.862 -0.186 1.976", "H -1.176 0.268 3.447", "H -2.014 0.590 -0.473", "H -2.458 1.238 -1.811"], "saddle 4": ["O -0.154 -3.562 1.555", "Ge 0.089 -2.115 0.486", "O -1.000 -0.960 1.382", "F -1.063 -2.643 -0.880", "Si 2.420 -1.269 -0.137", "O 1.208 0.141 -0.330", "O 1.745 1.474 -0.128", "C 1.122 2.103 0.885", "C 1.649 3.496 1.057", "O 0.238 1.598 1.553", "O -2.506 -0.747 -1.909", "O -0.551 0.800 -2.338", "O -3.358 -0.128 0.389", "H 0.462 -4.279 1.335", "H -0.561 -0.079 1.393", "H 2.939 -2.554 0.476", "H 2.675 -1.515 -1.578", "H 3.394 -0.330 0.496", "H -2.553 -0.488 0.856", "H 1.889 3.651 2.119", "H 2.532 3.684 0.435", "H 0.847 4.200 0.781", "H -2.009 -1.571 -1.647", "H -2.954 -0.449 -1.017", "H -0.740 1.737 -2.170", "H 0.097 0.533 -1.639", "H -4.105 -0.671 0.687", "H -1.752 -0.056 -2.113"], "saddle 5": ["O -0.156 -3.562 1.553", "Ge 0.089 -2.115 0.484", "O -1.000 -0.960 1.381", "F -1.061 -2.642 -0.884", "Si 2.421 -1.268 -0.137", "O 1.208 0.141 -0.330", "O 1.744 1.475 -0.128", "C 1.123 2.103 0.886", "C 1.650 3.496 1.057", "O 0.241 1.597 1.555", "O -2.508 -0.747 -1.908", "O -0.552 0.800 -2.337", "O -3.359 -0.130 0.391", "H 0.462 -4.279 1.335", "H -0.561 -0.079 1.392", "H 2.938 -2.553 0.477", "H 2.677 -1.515 -1.578", "H 3.394 -0.330 0.497", "H -2.554 -0.489 0.856", "H 1.879 3.656 2.120", "H 2.540 3.680 0.442", "H 0.852 4.199 0.768", "H -2.010 -1.570 -1.646", "H -2.955 -0.449 -1.016", "H -0.742 1.737 -2.169", "H 0.096 0.533 -1.638", "H -4.105 -0.674 0.689", "H -1.754 -0.056 -2.112"]}, "run_times": ["search by a learned potential (OrbMol-v2) plus a model of solvation, 3 runs (28 atoms): 328 to 505 s each on 32 vCPUs (AMD EPYC, Intel Xeon).", "convergence of saddles, with the descents to their ends, by B3LYP-D4 in C-PCM water, in PySCF, 12 runs (28 atoms): 516 to 3,901 s each on 8 vCPUs (AMD EPYC, Intel Xeon).", "relaxation of the lowest candidates by B3LYP-D4 in C-PCM water, in PySCF, 6 runs (28 atoms): 114 to 2,249 s each on 8 vCPUs (AMD EPYC, Intel Xeon).", "vibrations by B3LYP-D4 in C-PCM water, in PySCF, 10 runs (28 atoms): 530 to 1,863 s each on 32 vCPUs (AMD EPYC, Intel Xeon).", "def2-TZVPD single points in PySCF, in four functionals in SMD water, and in ωB97M-V also in C-PCM and a vacuum, 13 runs (28 atoms): 622 to 849 s each on 8 vCPUs (AMD EPYC, Intel Xeon).", "search by a learned potential (OrbMol-v2) plus a model of solvation, 3 runs (8 to 10 atoms): 22 to 279 s each on 4 vCPUs (AMD EPYC).", "relaxation of the lowest candidates by B3LYP-D4 in C-PCM water, in PySCF, 5 runs (8 to 18 atoms): 30 to 246 s each on 4 vCPUs (AMD EPYC, Intel Xeon).", "vibrations by B3LYP-D4 in C-PCM water, in PySCF, 4 runs (8 to 11 atoms): 50 to 219 s each on 4 vCPUs (AMD EPYC).", "search by a learned potential (OrbMol-v2) plus a model of solvation, 3 runs (11 to 18 atoms): 71 to 634 s each on 16 vCPUs (AMD EPYC).", "vibrations by B3LYP-D4 in C-PCM water, in PySCF (18 atoms): 214 s on 16 vCPUs (AMD EPYC).", "def2-TZVPD single points in PySCF, in four functionals in SMD water, and in ωB97M-V also in C-PCM and a vacuum, 5 runs (8 to 18 atoms): 44 to 325 s each on 4 vCPUs (AMD EPYC)."]}